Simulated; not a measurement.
{"formula": "RbLiLaBr5", "space_group": "C2/c", "property": "relaxed structure and formation energy", "method": {"name": "r²SCAN+rVV10", "program": "dft"}, "notes": ["The hull is built from a list of measured and predicted phases of these elements, in the same method. Most of those were relaxed by a learned potential and then loosely by DFT, which in a few left the potential's cell as it was.", "A label such as Br1 counts that element's sites, in the structure's order.", "The formation energy is relative to bcc Rb, bcc Li, double hcp La and solid Br₂.", "Our list of phases has no other structure of this formula, so none was compared.", "The gap of a halide in r²SCAN+rVV10 is typically 25 to 35% too narrow, by our tests."], "structure": {"cell": {"a": 9.221, "b": 12.817, "c": 10.484, "beta": 110.55}, "sites": [["Rb", "4e", 0, 0.3652, 0.25], ["Li", "4e", 0, 0.6869, 0.25], ["La", "4a", 0, 0, 0], ["Br", "4e", 0, 0.1019, 0.25], ["Br", "8f", 0.1245, 0.2012, 0.6221], ["Br", "8f", 0.1814, 0.4258, 0.9451]], "relaxed_in": "r²SCAN+rVV10", "before_relaxation": {"source": "a calculated one from the Alexandria database", "space_group": "C2/c", "cell": {"a": 9.632, "b": 13.082, "c": 11.027, "beta": 113.48}, "sites": [["Rb", "4e", 0, 0.3489, 0.25], ["Li", "4e", 0, 0.6901, 0.25], ["La", "4a", 0, 0, 0], ["Br", "4e", 0, 0.0845, 0.25], ["Br", "8f", 0.1097, 0.2027, 0.6139], ["Br", "8f", 0.185, 0.4333, 0.9236]]}}, "values": {"formation_energy_eV_per_atom": -2.024, "energy_above_hull_meV_per_atom": 83, "cohesive_energy_eV_per_atom": 3.78, "band_gap_eV": 4.4, "gap_is_direct": true, "least_direct_gap_eV": 4.4, "density_g_per_cm3": 3.61, "volume_Å3_per_atom": 36.25, "magnetic_order": "none", "dimensions_of_bonding": 3, "is_polar": false, "nearest_neighbours_Å": {"Li–Br": 2.5, "La–Br": 2.93, "Rb–Br": 3.35}, "neighbours": {"Rb": "9 Br (5 at 3.35 to 3.43 and 4 at 4.17 to 4.22 Å) and 1 Li at 4.12 Å", "Li": "4 Br (2 at 2.50 and 2 at 2.58 Å) [LiBr₄ tetrahedron, angles 101 to 117°]", "La": "6 Br (4 at 2.93 and 2 at 2.95 Å) [LaBr₆ octahedron, angles 83 to 97°]", "Br1": "2 La at 2.93 Å (127° apart) and 1 Rb at 3.38 Å", "Br2": "1 Li at 2.50 Å, 1 La at 2.93 Å and 2 Rb at 3.35 and 4.22 Å", "Br3": "1 Li at 2.58 Å, 1 La at 2.95 Å and 2 Rb at 3.43 and 4.17 Å"}, "lowest_mixture_of_other_formulas": [{"formula": "Rb2LaBr5", "space_group": "Pnma", "share_of_atoms": 0.5, "formation_energy_eV_per_atom": -2.195, "structure_is_from": "the Materials Project"}, {"formula": "LaBr3", "space_group": "P6_3/m", "share_of_atoms": 0.25, "formation_energy_eV_per_atom": -2.301, "structure_is_from": "the Materials Project"}, {"formula": "LiBr", "space_group": "Fm-3m", "share_of_atoms": 0.25, "formation_energy_eV_per_atom": -1.736, "structure_is_from": "the Materials Project"}], "energy_above_that_mixture_meV_per_atom": 83}, "notes_on_the_results": {"notes": ["DFT reaches this structure both by itself and after a learned potential has taken the relaxation's first steps. No distortion of lower symmetry was looked for, except any that an order of spins or orbitals brings, so the crystal may be unstable against one.", "Through its 4 Br, Li shares corners with 4 La. Through its 6 Br, La shares corners with 4 Li and 2 La (La–Br–La 127°). That count leaves out Rb.", "No moments survive from a start with parallel spins.", "The band gap is direct, at a point near k = (0, 0.22, 0). The conduction bands are as low at the zone-boundary point k = (0, 1, 0), to within 0.01 eV. Here k is in the reciprocal axes of the conventional cell."], "on_the_method": {"known_error": "On compounds with a large volume per atom in our tests, it missed measured formation enthalpies by 0.06 eV per atom and volumes by 1.7% on average. Its competing phases and elements may have used any of our builds. Put on one zero, their energies agreed within 0.13 meV per atom in nine of ten, but about one magnetic run in fifty ended in another state."}}, "run_times": {"relaxation_and_ground_state": ["The learned potential PET-MAD, first guess at the structure, which DFT may not use (16 atoms): 10 s on 4 vCPUs (AMD EPYC).", "r²SCAN+rVV10 single point, 2 runs (16 atoms, 18 k-points, spin-polarised): 9 to 12 s each on 16 vCPUs (Intel Xeon).", "r²SCAN+rVV10 relaxation, 4 runs (16 atoms): from 5 s (12 k-points, 5 steps) to 21 s (84 k-points, 2 steps) on 16 vCPUs, summing to 43 s.", "r²SCAN+rVV10 single point with band energies, 2 runs (16 atoms, 18 k-points): 13 s (bands at 29 k-points) and 14 s (bands at 55 k-points) on 16 vCPUs (Intel Xeon).", "Together these used 25 vCPU-minutes."]}}